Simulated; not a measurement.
{"material": "amorphous Ti₄₂Al₂₉Hf₂₉ oxide", "nominal_atomic_percent": {"Al": 10.16, "Hf": 10.16, "O": 64.97, "Ti": 14.71}, "how_its_cells_were_made": "The learned potential PET-MAD-S 1.6 cooled 6 melts of about 98 atoms (starting temperature 3700 to 4400 K) at 82 to 96 K/ps, with its pressure corrected to DFT's, to 45% of their starting temperature, and then to 300 K in a few ps. VASP, in r²SCAN+rVV10 without spin, then relaxed each glass's atoms and volume at 0 K. Springs kept the hot anions from pairing. So fast a quench leaves more disorder than a real glass has, and the composition may really crystallise or unmix.", "cell": "Number 5 of 6. One cell's values scatter about the glass's.", "atoms_in_the_cell": {"Al": 10, "Hf": 10, "O": 65, "Ti": 15}, "structure": {"method": "A learned potential's quench, last relaxed in r²SCAN+rVV10 by our DFT code.", "cubic_cell_side_angstrom": 10.46, "positions_angstrom": {"Al": [[3.47, 6.93, 6.57], [5.43, 5.91, 9.28], [8.33, 2.21, 7.37], [2.29, 9.75, 1.17], [10.24, 5.84, 3.57], [9.07, 0.11, 0.79], [2.99, 1.05, 9.54], [5.04, 4.52, 6.64], [1.29, 5.19, 0.81], [4.12, 8.52, 9.2]], "Hf": [[1.0, 7.22, 8.59], [10.46, 0.39, 3.97], [5.87, 6.51, 4.47], [1.95, 9.79, 6.54], [2.77, 2.65, 1.77], [8.18, 3.76, 4.87], [7.49, 4.74, 1.53], [5.44, 1.49, 6.83], [2.79, 2.26, 4.94], [4.27, 9.87, 4.22]], "O": [[5.89, 4.65, 0.05], [0.62, 3.19, 8.75], [0.47, 6.29, 1.92], [5.74, 8.47, 3.53], [5.93, 10.09, 5.85], [6.95, 6.18, 2.73], [5.66, 9.06, 8.49], [4.38, 5.73, 7.83], [5.62, 3.44, 8.09], [1.26, 2.51, 3.28], [5.88, 0.47, 3.29], [4.76, 2.55, 1.54], [4.38, 2.99, 6.0], [7.68, 0.59, 1.78], [10.1, 0.97, 2.0], [1.69, 5.96, 9.82], [3.26, 0.96, 3.4], [3.03, 8.59, 5.29], [9.18, 4.52, 2.98], [0.6, 3.55, 0.92], [1.17, 8.55, 0.41], [6.88, 3.33, 3.1], [5.17, 7.57, 6.21], [8.74, 5.5, 0.19], [2.97, 8.18, 7.92], [3.68, 0.58, 5.92], [2.03, 0.98, 8.01], [1.19, 1.04, 5.52], [8.4, 3.19, 8.85], [8.96, 8.96, 1.62], [0.28, 9.25, 5.45], [8.45, 8.98, 7.06], [7.44, 7.58, 5.34], [4.37, 6.45, 2.91], [9.46, 5.48, 5.22], [2.7, 4.75, 1.74], [2.13, 1.0, 0.75], [1.69, 6.39, 6.77], [8.57, 2.93, 1.09], [9.87, 0.93, 9.88], [9.66, 0.98, 7.33], [6.93, 6.54, 8.57], [8.59, 9.85, 4.12], [10.04, 5.76, 7.86], [9.55, 3.35, 6.48], [9.28, 2.14, 4.09], [4.01, 5.63, 5.3], [9.76, 7.53, 3.67], [8.07, 9.83, 9.83], [6.37, 1.64, 0.06], [6.24, 8.95, 1.12], [1.35, 5.39, 4.31], [7.14, 0.89, 8.01], [7.18, 2.35, 6.01], [3.33, 2.83, 9.99], [0.64, 9.25, 8.05], [1.1, 9.51, 2.75], [3.61, 9.01, 2.21], [4.61, 7.2, 10.31], [9.55, 7.8, 9.29], [4.68, 1.12, 8.72], [3.45, 9.81, 10.13], [6.52, 4.9, 5.57], [3.6, 3.58, 3.64], [1.64, 3.51, 6.24]], "Ti": [[9.69, 2.78, 9.97], [8.64, 6.27, 9.03], [0.13, 8.17, 1.88], [0.73, 2.21, 7.31], [6.44, 0.1, 9.47], [4.87, 7.84, 1.72], [0.44, 5.01, 6.3], [10.0, 2.79, 2.44], [6.51, 8.65, 6.76], [6.32, 1.86, 2.16], [3.04, 5.26, 3.56], [7.17, 9.51, 2.63], [9.09, 8.43, 5.13], [9.4, 9.86, 8.38], [5.15, 2.93, 9.82]]}}, "density": {"method": "The volume that VASP's r²SCAN+rVV10 gave after the learned potential's quench.", "known_error": "It was 4% from the measured density (root mean square) in 45 oxide glasses and dense films.", "g_per_cm3": 5.53}, "thermal_conductivity": {"method": "Calculated by the harmonic theory of Allen and Feldman, in r²SCAN+rVV10 without spin, by our plane-wave PAW DFT code. That relaxed the cell's atoms again at its volume, to 0.003 eV/Å, and found its force constants by perturbation theory, at 500 eV and Γ. They were interpolated to 4×4×4 wavevectors, with the long-ranged forces of the Born charges. A mode's diffusivity sums its couplings to the others by the heat flux, and we gave that sum's delta function a Gaussian's standard deviation of 1.3 meV, which is four spacings of the lower half of the modes. The modes have Bose–Einstein statistics, and the structure is frozen at every temperature. Anharmonicity, the long free paths of sound waves, any electrons' heat and a film's interfaces are left out.", "known_error": "It usually reads low, and it failed its check on films. For about 55 bulk oxide glasses at room temperature, it gave a median 0.8 of the measured value, and 0.65 to 1.1 for eight in ten. About a quarter of those were measured as diffusivities, which we multiplied by our own heat capacities. For 19 oxide and nitride films the median was 0.8 too, but that range was 0.5 to 1.6, and it predicted the changes between one laboratory's films no better than assuming none. In–Zn and In–Ga–Zn oxides read 0.45 to 0.75, and no oxide of Hf or Zr could be checked. Other temperatures are nearly unchecked, and the cold values can be much lower still, as Si₃N₄'s was at 100 K.", "at_300_k_w_per_m_k": 0.967, "along_x_y_and_z_at_300_k_w_per_m_k": [0.942, 1.0, 0.956], "by_temperature_w_per_m_k": {"100 K": 0.399, "150 K": 0.601, "200 K": 0.759, "250 K": 0.879, "300 K": 0.967, "400 K": 1.08, "500 K": 1.15, "600 K": 1.19}}, "dielectric_response": {"method": "Perturbation theory in r²SCAN+rVV10 by our DFT code, on a shifted 2×2×2 mesh, with the ions' part from the harmonic modes at Γ. One soft mode can dominate that part in a cell.", "known_error": "These weren't themselves checked against measurements. In 356 oxide cells both constants were a median 2% above those of a method in VASP, whose static constant erred by about 25% against measured oxides. That one was 1.6 to 1.8 times too high for five of nine films with much La or Zr, and only 0.4 to 0.6 of the four highest measured constants, those of Nb₂O₅, SrTa₂O₆, LaLuO₃ and a bismuth borate.", "electronic_dielectric_constant": 4.36, "static_dielectric_constant": 16.9, "mean_born_charges_e": {"Al": 3.17, "Hf": 5.05, "O": -2.33, "Ti": 4.61}}, "run_times": ["r²SCAN+rVV10 relaxation, perturbation theory with a field and Allen–Feldman sums in our DFT code (100 atoms): 585 s on 16 vCPUs (AMD EPYC)."]}